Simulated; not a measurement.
{"formula": "Y2Ni2O7", "space_group": "Fd-3m", "property": "electronic permittivity and Born charges", "method": {"name": "HSE06 perturbation theory, with the ions held, on the structure from r²SCAN+U (U = 2.4 eV on Ni)", "program": "dft", "known_error": "In our tests of HSE06 on 19 crystals without moments, the electronic permittivity was typically 2% from the measured one, and at worst 35% too low."}, "notes": ["The indices and the reflectance, at normal incidence, hold well below the gap and above the vibrations, and the polarisability is by Clausius and Mossotti's relation.", "Tensors have x along a and y in the plane of a and b, and a Born tensor is that of the atom at its site's listed position, with a row for each direction of the field. An element's sites are numbered in the structure's order.", "The structure's stability wasn't tested in HSE06.", "The remaining notes are on the crystal's structure and ground state.", "In a compound of low-spin Fe, Co or Ni without moments, the gap in r²SCAN+U can be too wide as well as too narrow."], "caution": "Some of these results are doubtful; see the notes after them.", "values": {"electronic_permittivity": 8.77, "refractive_index": 2.96, "principal_refractive_indices": [2.961, 2.961, 2.961], "birefringence": 0.0, "reflectance_below_the_gap": 0.245, "electronic_polarisability_Å3_per_formula_unit": 20.3, "electronic_permittivity_tensor": [[8.77, 0, 0], [0, 8.77, 0], [0, 0, 8.77]], "born_charges_e": [{"site": "Y", "mean": 3.78, "tensor": [[3.78, 0.07, 0.07], [0.07, 3.78, 0.07], [0.07, 0.07, 3.78]]}, {"site": "Ni", "mean": 3.6, "tensor": [[3.6, -0.47, -0.47], [-0.47, 3.6, -0.47], [-0.47, -0.47, 3.6]]}, {"site": "O1", "mean": -2.62}, {"site": "O2", "mean": -2.02, "tensor": [[-1.0, 0, 0], [0, -2.53, -1.43], [0, -1.43, -2.53]]}]}, "structure": {"origin_choice": 2, "cell": {"a": 9.81}, "sites": [["Y", "16c", 0, 0, 0], ["Ni", "16d", 0.5, 0.5, 0.5], ["O", "8a", 0.125, 0.125, 0.125], ["O", "48f", 0.4217, 0.125, 0.125]], "relaxed_in": "r²SCAN+U (U = 2.4 eV on Ni)", "starting_structure": "a calculated one from the Alexandria database"}, "ground_state": {"method": "r²SCAN+U", "program": "dft", "energy_above_hull_meV_per_atom": 66, "magnetic_order": "none"}, "notes_on_the_results": {"notes": ["Where the gap without exact exchange is narrow or closed, as it is here, HSE06's electronic permittivity can be far off."]}, "run_times": {"this_property": ["HSE06 single point (22 atoms, 4×4×4 k-mesh): 29 s on 16 vCPUs (AMD EPYC).", "HSE06 DFPT permittivity and Born charges with their ground state (22 atoms, 4×4×4 k-mesh, 6×6×6 k-mesh for the field's response in a reduced basis, 2×2×2 k-mesh for the exact exchange in that response): 7.0 min on 32 vCPUs (AMD EPYC).", "Together these used 3.8 vCPU-hours."]}}